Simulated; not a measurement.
{"formula": "Y3Ga5O12", "space_group": "Ia-3d", "property": "the gap and the moments in HISS, a hybrid with two range separations", "method": {"name": "a middle-range hybrid, starting from the crystal as relaxed in r²SCAN", "program": "dft", "run_in": "HISS", "in_general": "HISS has exact exchange only at middle range (Lucero et al., 2012). Spin–orbit coupling and zero-point motion are left out. Allowing for those, in our tests it usually beat HSE06 in main-group semiconductors above 1.5 eV (tetrahedral ones mostly within 0.3), copper and silver halides, and wide-gap ionic crystals, though there it stays too narrow. Narrower gaps were too wide, and transition-metal oxides' by up to 3 eV. The DFT code gives the levels and the moments, and our own scripts find the band edges among them.", "caveats": ["The authors of HISS fitted its three parameters partly to the band gaps of a small set of solids, and this crystal may have been among them."]}, "notes": ["The DFT code calculated the crystal as relaxed in r²SCAN, with no atom moved, in HISS, which has exact exchange only at middle range, on PBE: at most 36%, where two electrons are 0.8 Å apart, and none where they meet or are far apart."], "values": {"band_gap_by_HISS_in_eV": 6.36, "excess_of_the_least_direct_gap_over_the_band_gap_by_HISS_in_eV": 0}, "structure": {"cell": {"a": 12.282}, "sites": [["Y", "24c", 0.125, 0, 0.25], ["Ga", "16a", 0, 0, 0], ["Ga", "24d", 0.375, 0, 0.25], ["O", "96h", 0.0276, 0.0552, 0.6499]], "relaxed_in": "r²SCAN", "starting_structure": "a measured one from the Crystallography Open Database"}, "notes_on_the_results": {"notes": ["Band gap (HISS): 6.36 eV, direct, at Γ. r²SCAN's own gap is 4.27 eV, and direct."]}, "run_times": {"this_calculation": ["HISS single point with band energies (80 atoms, 2×2×2 k-mesh, bands at 1 k-point): 3.9 min on 32 vCPUs (Intel Xeon)."]}}